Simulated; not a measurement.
{"formula": "Li3As11", "space_group": "Cm", "property": "spin–orbit splittings at the band edges", "method": {"name": "r²SCAN with spin–orbit coupling", "program": "dft", "known_error": "In our tests on 11 semiconductors with no atom heavier than tellurium, r²SCAN's split-off energies were typically 5% under the measured ones (in Carrier and Wei, arXiv:cond-mat/0403409), while its gaps are usually too narrow, and its spin splittings have had only one test against measurement (Sakano et al., arXiv:1205.3005)."}, "notes": ["The bands, and so the gap, were made self-consistent with spin–orbit coupling, with no atom moved.", "Coordinates of k are in the reciprocal axes of the conventional cell."], "structure": {"cell": {"a": 14.117, "b": 8.003, "c": 7.106, "beta": 119.79}, "sites": [["Li", "2a", 0, 0, 0], ["Li", "2a", 0.2987, 0, 0.7739], ["Li", "2a", 0.6034, 0, 0.3706], ["As", "2a", 0.1047, 0, 0.4206], ["As", "2a", 0.5086, 0, 0.9373], ["As", "2a", 0.786, 0, 0.771], ["As", "4b", 0.0132, 0.2386, 0.4627], ["As", "4b", 0.0692, 0.2446, 0.8516], ["As", "4b", 0.2622, 0.2648, 0.9548], ["As", "4b", 0.3238, 0.3452, 0.3295]], "relaxed_in": "r²SCAN", "starting_structure": "a guess, made by putting other elements into another crystal's structure, and relaxing or resizing it with learned potentials"}, "values": {"r²SCAN_gap_without_the_coupling_eV": 0.83, "r²SCAN_gap_with_the_coupling_eV": 0.82, "valence_top_at": "Γ", "conduction_bottom_at": "zone-boundary point k = (0, 0, 0.5)", "valence_spin_splitting_meV": 0, "valence_spin_splitting_coefficient_α_eV_Å": 0.1, "conduction_spin_splitting_meV": 0, "conduction_spin_splitting_coefficient_α_eV_Å": 0.1}, "ground_state": {"method": "r²SCAN", "program": "dft", "energy_above_hull_meV_per_atom": 0, "magnetic_order": "none"}, "notes_on_the_results": {"notes": ["Without the coupling, neither edge is a threefold level that lies clear of the other bands, so no split-off energy is given.", "Spins at the valence edge: the band's two branches lie within 1 meV of each other. Near Γ they part by 2αk, with a linear coefficient α of 0.10 eV Å along [0 1 0] and next to nothing across it. The spins keep mostly to one axis, along [2 0 −3]. Their component along it makes up 94% of their squared length, with each direction of k weighted by its splitting squared. Rashba's pattern makes up 56% of the spins' squared length, with the same weights.", "Spins at the conduction edge: the band's two branches lie within 1 meV of each other. Near the zone-boundary point k = (0, 0, 0.5) they part by 2αk, with a linear coefficient α of 0.10 eV Å across [2 0 −3] and next to nothing along it. The spins circle round the point at right angles to k, in Rashba's pattern. Their component along any one axis makes up at most 56% of their squared length, with each direction of k weighted by its splitting squared. Rashba's pattern makes up 99% of the spins' squared length, with the same weights.", "The remaining notes are on the crystal's structure and ground state.", "At its size, the gap in r²SCAN is typically 20 to 40% too narrow, by our tests, and can be under half the real one."]}, "run_times": {"this_property": ["r²SCAN+SOC single point with band energies (14 atoms, 48 k-points, with a search for the band edges over many further k-points): 83 s on 16 vCPUs (Intel Xeon)."]}}